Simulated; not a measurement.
{"formula": "Pr3GdAl4O12", "space_group": "R32", "property": "effective masses", "method": {"name": "r²SCAN without spin–orbit coupling or phonons, as the bare bands' conductivity masses, averaged over each edge's carriers at 300 K", "program": "Our DFT code and BoltzTraP2 26.3.1"}, "notes": ["A carrier's mass is the harmonic mean over directions.", "The distance to the next band is the least at one k-point, among the states within 0.1 eV of the edge.", "A density-of-states mass is that of one band with both spins which would hold as many carriers.", "Spin–orbit coupling on its heavy atoms can change the masses markedly.", "Real 4f levels, which are left out, can lie within the gap, and then take the place of a band edge.", "The moments are held in their order, which a real crystal may have lost at 300 K. Another order, even of nearly the same energy, can halve or double a heavy mass.", "Values are capped at 50 mₑ. A heavier mass is only rough, and the interpolation's noise can make it far too light.", "The calculated cell is nearly 4 copies of a smaller one. That folds the bands, so the next band can be the same one, brought from another wavevector.", "The remaining notes are on the crystal's structure and ground state.", "Pr is calculated as trivalent, with its 4f electrons held in the core, so their moment and levels are left out. Its PAW file is pslibrary's, regenerated with an added f projector that was set by agreement with VASP.", "Pr's filled 4f level can really lie above the anions' bands, and narrow the gap greatly.", "The gap in r²SCAN is usually too narrow, unless a real 4f level lies inside it.", "r²SCAN can choose the wrong magnetic order, or give one to a crystal that really has none."], "caution": "Some of these results are doubtful; see the notes after them.", "values": {"electron_mass_mₑ": "over 50", "electron_masses_by_direction_mₑ": {"in the ab plane": "over 50", "along c": "over 50"}, "electron_density_of_states_mass_mₑ": 39, "effective_density_of_conduction_states_at_300_K_per_cm3": 6.1e+21, "distance_to_the_next_conduction_band_of_its_spin_eV": 0.0, "distance_to_the_conduction_bottom_of_the_other_spin_eV": 0.42, "hole_mass_mₑ": 2.0, "hole_masses_by_direction_mₑ": {"in the ab plane": 2.1, "along c": 1.9}, "hole_density_of_states_mass_mₑ": 5.4, "effective_density_of_valence_states_at_300_K_per_cm3": 3.2e+20, "distance_to_the_next_valence_band_of_its_spin_eV": 0.09, "distance_to_the_valence_top_of_the_other_spin_eV": 0.01}, "structure": {"cell": {"a": 5.339, "c": 25.867}, "sites": [["Pr", "3a", 0, 0, 0], ["Pr", "6c", 0, 0, 0.2498], ["Gd", "3b", 0, 0, 0.5], ["Al", "6c", 0, 0, 0.1253], ["Al", "6c", 0, 0, 0.3755], ["O", "9d", 0.4565, 0, 0], ["O", "9e", 0.4402, 0, 0.5], ["O", "18f", 0.0011, 0.546, 0.2493]], "relaxed_in": "r²SCAN", "starting_structure": "a guess, made by putting other elements into another crystal's structure, and relaxing or resizing it with learned potentials"}, "ground_state": {"method": "r²SCAN", "program": "our DFT code", "energy_above_hull_meV_per_atom": 7, "magnetic_order_without_the_4f_moments_of_Pr": "ferromagnetic", "kind_of_order_is_decided_in_this_method": false}, "notes_on_the_results": {"notes": ["Electrons: 340 mₑ in the ab plane and 220 along c, with a harmonic mean of 290. Their density-of-states mass, that of one band with both spins which would hold as many carriers as all their valleys do, is 39.2 mₑ. At the edge's own wavevector, the next band of its spin lies 0.03 eV higher. Among the states within 0.1 eV of the edge, that vertical distance falls to zero. The other spin's edge lies about 0.42 eV higher.", "The conduction bottom is probably gadolinium's empty 4f level, as it chiefly was in 161 of the 162 similar crystals with such heavy electrons whose edges we analysed. The electrons' masses then depend strongly on where that level falls, and in one repeat a second code's was nearly three times as heavy.", "The remaining notes are on the crystal's structure and ground state.", "The magnetic order is undecided, since the lowest states are too close to rank with confidence."], "on_the_method": {"known_error": "We have no test on magnets or on bands as narrow as its electrons', whose masses depend strongly on the functional, and whose real carriers often hop as small polarons."}}, "run_times": {"this_property": ["Our DFT code, r²SCAN single point with band energies, 6 runs (20 atoms, 196 k-points, spin-polarised): from 16 s (bands at 1 k-point) to 1.9 min (bands at 320 k-points) on 16 vCPUs, summing to 4.2 min.", "BoltzTraP2, band interpolation and Boltzmann transport (20 atoms, 21 bands, 478 irreducible k-points): 8 s on 4 vCPUs (AMD EPYC).", "Together these used 69 vCPU-minutes."]}}